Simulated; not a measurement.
{"formula": "MgSiN2", "space_group": "Pna2_1", "property": "point defect", "of": {"defect": "Li on Mg's site"}, "method": {"name": "DD-RSH-CAM supercell at one k-point, with the atoms held where r²SCAN left them after a search in PBEsol, and corrected for its size", "program": "VASP 6.6.1, with our DFT code for the band gap and the permittivities, and pydefect 0.10.1 for the correction", "known_error": "Four deep acceptors' levels were 0.4 to 1.2 eV deeper than measured."}, "notes": ["Charges from +3 to −1 were calculated, in a supercell of 64 atoms whose images lie 9.7 Å apart. There, at one mean-value k-point, away from Γ, VASP relaxed 15 defect structures with PBEsol, and then, with r²SCAN, the best at each charge that the defect held. A relaxation stops, often at its first step in the second functional, once it is predicted to gain under 4 meV more in the first or 8 meV in the second, and that gain is counted. One that runs out of steps may have up to 50 meV left. The size correction (after Kumagai and Oba) uses a static permittivity of 7.5 to 9.3 by axis.", "Only the nearest neighbours are listed, so longer bonds may be left out.", "The remaining notes are on the crystal's structure and ground state.", "The gap in r²SCAN is typically 20 to 30% too narrow, by our tests."], "caution": "Some of these results are doubtful; see the notes after them.", "values": {"host_band_gap_eV": 6.45, "stable_charges": [0, -1], "further_charges_may_be_stable": true, "transition_levels": [{"charges": "0/-1", "above_valence_band_eV": 1.47, "below_conduction_band_eV": 4.98}]}, "structure": {"cell": {"a": 5.271, "b": 6.454, "c": 4.985}, "sites": [["Mg", "4a", 0.0846, 0.1228, 0], ["Si", "4a", 0.0701, 0.6255, 0.0124], ["N", "4a", 0.0484, 0.5953, 0.3594], ["N", "4a", 0.1094, 0.1557, 0.423]], "relaxed_in": "r²SCAN", "starting_structure": "a calculated one from the Materials Project"}, "ground_state": {"method": "r²SCAN", "program": "our DFT code", "energy_above_hull_meV_per_atom": 0, "magnetic_order": "none"}, "notes_on_the_results": {"notes": ["VASP then ran DD-RSH-CAM on three of the defect's structures and on the perfect cell, with the atoms held. Those are the states that were stable in r²SCAN or might become so, and the hybrid hasn't tested any other charge. The valence-band top is the perfect cell's highest level, moved by r²SCAN's step from its k-point to the true top, and the gap of 6.4 eV is DD-RSH-CAM's by our DFT code. DD-RSH-CAM's share of exact exchange falls from 100% at short range to 24% at long range, which is the inverse of the crystal's electronic permittivity, and is half way between at 0.3 Å.", "As the Fermi level rises through the gap, the defect's charge goes from 0 to −1. (0/−1) lies 1.47 eV above the valence-band top and 4.98 eV below the conduction-band bottom. No positive state was found to be stable in the gap (but no starting structure put a second hole into the first one's distortion).", "Counting from the valence-band top, the study from r²SCAN's energies, in HSE06's gap of 5.5 eV, has (0/−1) at 1.06 eV. That puts (0/−1) 4.48 eV below HSE06's conduction-band bottom. That study's energy at a charge of 0 isn't plain r²SCAN's, whose self-interaction tends to spread a carrier. The trapped hole's energy is taken from its orbital, as calculated in the same structure without that carrier.", "At a charge of −1, it has 4 N at 2.06 to 2.15 Å, where Mg had 4 N at 2.07 to 2.12 Å. At a charge of 0, with one unpaired electron and 68% of the atoms' spin on one N, it has 3 N at 2.01 to 2.08 Å, where Mg had 4 N at 2.07 to 2.12 Å.", "At a charge of 0, DD-RSH-CAM leaves a force of 0.7 eV/Å, net of any in the perfect cell, on an atom, so that state might gain up to some tenths of an eV by relaxing. With self-interaction taken out, the study in r²SCAN traps a hole 1.06 eV from the valence-band top, at a charge of 0. Methods can differ by half an eV or more on such a carrier, even on one structure.", "The remaining notes are on the crystal's structure and ground state.", "Learned potentials relaxed some other structures of this formula and put them higher, and DFT didn't calculate them, so one may still be lower."]}, "run_times": {"this_property": ["Our DFT code, r²SCAN DFPT permittivity and Born charges with their ground state (16 atoms, 72 k-points, 288-point k-mesh for the field's response in a reduced basis): 45 s on 16 vCPUs (AMD EPYC).", "Our DFT code, RPA@r²SCAN dielectric matrix at one q-point with its ground state (16 atoms, 4 k-points, 707 empty bands, 150 eV screening cutoff): 16 s on 16 vCPUs (AMD EPYC).", "Our DFT code, DD-RSH-CAM single point (16 atoms, 36 k-points): 29 s on 16 vCPUs (Intel Xeon).", "Our DFT code, DD-RSH-CAM's screened stand-in single point with band energies (16 atoms, 36 k-points, bands at 1 k-point): 26 s on 16 vCPUs (Intel Xeon).", "Our DFT code, r²SCAN single point (16 atoms, 72 k-points): 8 s on 4 vCPUs (Intel Xeon).", "Our DFT code, HSE06 single point with band energies (16 atoms, 36 k-points, bands at 1 k-point): 19 s on 16 vCPUs (AMD EPYC).", "Our DFT code, r²SCAN single point with band energies (16 atoms, 108 k-points, bands at 4 k-points): 9 s on 4 vCPUs (AMD EPYC).", "Our DFT code, r²SCAN DFPT Γ-point phonons, permittivity and Born charges with their ground state (16 atoms, 72 k-points, 288-point k-mesh for the field's response in a reduced basis): 4.5 min on 16 vCPUs (AMD EPYC).", "pydefect, finite-size charge corrections, 24 runs: 2 to 3 s each on 4 vCPUs, summing to 50 s.", "Its runs, timed or not, include those on the perfect crystal, and the semilocal search for the defect's structures."]}}